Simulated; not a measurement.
{"formula": "Be(OH)2", "space_group": "P2_12_12_1", "property": "lattice thermal conductivity", "of": {"temperature_K": 300}, "method": {"name": "the phonons' Boltzmann equation with three-phonon, four-phonon and isotope scattering, and wave-like tunnelling between branches, on forces from r²SCAN", "program": "The DFT code, and phono3py 4.13, with our own scripts for the force constants, the four-phonon rates and the isotopes' scattering", "known_error": "In our test of r²SCAN near 300 K on 44 crystals that are bonded in three dimensions, it lay typically 13% above single crystals' measured values and 50% above polycrystals', and one in ten was off by a factor of 2. None of those was a metal or a magnet, or held hydrogen. Our first tests had four-phonon rates from the quartic constants alone. With this record's method, on r²SCAN's or r²SCAN+rVV10's forces from the DFT code, 68 crystals' conductivities near 300 K lay a median of 12% above their measured values, and missed them by a factor of 1.3 on average. Most of those have no molecular ion."}, "notes": ["The conductivity is a mean over directions, for the perfect lattice as it is at 0 K, whether or not that survives to this temperature.", "The force constants were fitted to the forces in 70 randomly displaced supercells, with Born charges found by perturbation theory with r²SCAN.", "The strongest bonds set the cubic forces' share, which says little of a loosely held atom.", "The carriers' medians are weighted by the heat that each mode carries, and that of the free path needn't be the product of the other two. These medians follow whichever modes still carry the heat, so more scattering can raise them.", "Branches are counted from the lowest at each wavevector.", "The phonons' mesh has 315 wavevectors, and a listed mode's share of the heat is that of all its equivalent wavevectors together. The modes nearest Γ also stand for the longer waves that the mesh misses, so their shares, and those of the lowest frequencies, depend on the mesh.", "Tunnelling between branches is in the conductivity, and is left out of the shares of the heat and of the medians.", "The crystal is taken as perfectly ordered, and any mixing of its elements on one kind of site, as in a solid solution, would usually lower the conductivity, and greatly if their masses differ widely.", "Hydrogen's zero-point motion is large, and its effect on the force constants is left out. In our test, r²SCAN gave LiH 1.5 times its measured conductivity, and NaH 3 times a pressed pellet's.", "An element's sites are numbered in the order in which the structure lists them.", "Wavevectors q are in the reciprocal axes of the conventional cell.", "The remaining notes are on the crystal's structure and ground state.", "The gap in r²SCAN is typically 20 to 30% too narrow, by our tests."], "values": {"conductivity_W_per_m_K": 13, "conductivity_by_axis_W_per_m_K": {"a": 13, "b": 14, "c": 11}, "isotopically_pure_conductivity_W_per_m_K": 13, "conductivity_in_100_nm_grains_W_per_m_K": 8.9, "conductivity_by_axis_within_one_100_nm_grain_W_per_m_K": {"a": 9.2, "b": 10, "c": 7.6}, "frequency_below_which_heat_is_carried_in_100_nm_grains_cm-1": {"50%": 130, "90%": 338}, "percent_of_heat_by_the_lowest_three_branches_in_100_nm_grains": 65, "lattice_thermal_diffusivity_mm2_per_s": 4.9, "isochoric_heat_capacity_MJ_per_m3_K": 2.57, "heat_carriers": {"median_free_path_nm": null, "median_speed_km_per_s": 4.0, "median_lifetime_ps": null, "percent_of_heat_capacity_that_carries_half_the_heat": null}, "frequency_below_which_heat_is_carried_cm-1": {"50%": 108, "90%": 285}, "percent_of_heat_by_frequency_cm-1": {"0 to 50": 8, "50 to 100": 38, "100 to 150": 24, "150 to 200": 14, "200 to 250": 4, "250 to 300": 2, "300 to 350": 3, "350 to 400": 3, "over 400": 3}, "percent_of_heat_by_branch": {"1": 29, "2": 25, "3": 19, "4": 8, "5": 4, "6": 2, "7 to 60": 13}, "modes_that_carry_the_most_heat": [{"branch": 3, "at": "q = (0, 1/7, 0)", "equivalent_wavevectors": 2, "frequency_cm-1": 79, "speed_km_per_s": 7.4, "lifetime_ps": null, "percent_of_heat": null}, {"branch": 1, "at": "q = (1/9, 0, 1/5)", "equivalent_wavevectors": 4, "frequency_cm-1": 49, "speed_km_per_s": 3.7, "lifetime_ps": null, "percent_of_heat": null}, {"branch": 1, "at": "q = (1/9, 1/7, 1/5)", "equivalent_wavevectors": 8, "frequency_cm-1": 62, "speed_km_per_s": 4.0, "lifetime_ps": null, "percent_of_heat": null}, {"branch": 3, "at": "q = (0, 0, 1/5)", "equivalent_wavevectors": 2, "frequency_cm-1": 68, "speed_km_per_s": 6.8, "lifetime_ps": null, "percent_of_heat": null}, {"branch": 2, "at": "q = (1/9, 1/7, 1/5)", "equivalent_wavevectors": 8, "frequency_cm-1": 84, "speed_km_per_s": 5.0, "lifetime_ps": null, "percent_of_heat": null}, {"branch": 1, "at": "q = (1/9, 1/7, 0)", "equivalent_wavevectors": 4, "frequency_cm-1": 67, "speed_km_per_s": 4.9, "lifetime_ps": null, "percent_of_heat": null}, {"branch": 2, "at": "q = (0, 1/7, 0)", "equivalent_wavevectors": 2, "frequency_cm-1": 52, "speed_km_per_s": 5.0, "lifetime_ps": null, "percent_of_heat": null}, {"branch": 1, "at": "q = (0, 1/7, 1/5)", "equivalent_wavevectors": 4, "frequency_cm-1": 51, "speed_km_per_s": 3.4, "lifetime_ps": null, "percent_of_heat": null}], "heat_capacity_weighted_anharmonic_linewidth_percent_of_frequency": 1.4, "cubic_forces_at_classical_thermal_displacements_percent_of_harmonic": 17, "four_phonon_percent_of_heat_carrying_phonons_scattering": 4, "tunnelling_percent_of_conductivity": 3}, "structure": {"cell": {"a": 4.506, "b": 4.632, "c": 6.964}, "sites": [["Be", "4a", 0.0373, 0.1992, 0.1265], ["O", "4a", 0.1573, 0.9059, 0.2274], ["O", "4a", 0.1811, 0.6099, 0.5513], ["H", "4a", 0.1443, 0.0781, 0.7822], ["H", "4a", 0.2277, 0.4067, 0.5701]], "relaxed_in": "r²SCAN", "starting_structure": "a measured one from the Crystallography Open Database"}, "ground_state": {"method": "r²SCAN", "program": "dft", "energy_above_hull_meV_per_atom": 0, "magnetic_order": "none"}, "notes_on_the_results": {"notes": ["The isotopes' scattering is by Tamura's formula, with each atom's density of modes from our own sum over 16,666 wavevectors, in place of phono3py's widths.", "The four-phonon rates are our own sum of the golden rule. Beside the quartic constants, their amplitude has the cubic ones in second order, which cancel much of the quartic term where stiff bonds swing.", "Resonances, which the three-phonon rates already count, are subtracted from the four-phonon ones, and a rate that then falls below zero is set to zero.", "In a piezoelectric crystal single modes' lifetimes are sensitive to the dynamical quadrupoles, which are left out. So the listed modes have no lifetimes or shares of the heat, and only the speed is given for the carriers.", "The conductivity would be 4% higher without four-phonon scattering, and 1% lower in the relaxation-time approximation.", "Our own correction for the longest sound waves, which phono3py's mesh samples poorly, gives 14% of the conductivity.", "The grains' walls are taken to scatter every phonon. The conductivity in grains includes 0.37 W/(m K) of tunnelling, which was calculated again with the walls' scattering added to the modes' widths. The values by axis within one grain include tunnelling.", "By the fitted force constants, the lowest optical mode at Γ is 112 cm⁻¹, with 86% of its kinetic energy on O (46% on O2 and 40% on O1); and the lowest mode of the waves that double the cell, at q = (0, 0, 1/2), is 96 cm⁻¹, with 79% of its kinetic energy on O (40% on O2 and 39% on O1) and 16% on Be. A mode can be low because its atoms are heavy, so these shares needn't show which atom is held most loosely.", "A separate calculation of its harmonic spectrum, by frozen waves, found no imaginary mode at its own wavevectors."]}, "run_times": {"this_property": ["Drawing of randomly displaced supercells: 2 s on 4 vCPUs (AMD EPYC).", "r²SCAN single point, 16 runs: from 8 s to 12 s (both of those: 60 atoms, 2×2×2 k-mesh) on 4 vCPUs (AMD EPYC), summing to 2.5 min.", "r²SCAN single point, 58 runs: from 5 s (80 atoms, 6 k-points) to 10 s (80 atoms, 2×2×2 k-mesh) on 16 vCPUs (AMD EPYC), summing to 6.7 min.", "r²SCAN DFPT permittivity and Born charges with their ground state (20 atoms, 72 k-points, further k-points of its own for the field's response): 9 s on 16 vCPUs (AMD EPYC).", "phono3py and our own script, phonon Boltzmann transport with three-phonon scattering and randomly sampled four-phonon processes, after a fit of force constants to given forces (20 atoms, 315 three-phonon q-points): 24 min on 16 vCPUs (AMD EPYC).", "Together these used 8.4 vCPU-hours."]}}